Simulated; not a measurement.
{"formula": "Pd3Bi2Se2", "space_group": "C2/m", "property": "plasma frequency and Fermi velocity", "method": {"name": "r²SCAN", "program": "The DFT code and BoltzTraP2 26.3.1", "known_error": "In our tests on 28 metals, its plasma frequencies missed the measured ones by 13% in the median and were mostly too high, most of all in the magnets Fe and FeSn, at 1.7 and 2.6 times the measured."}, "notes": ["BoltzTraP2 interpolated the bands from 205 irreducible k-points. The sums over the Fermi surface are at 300 K, without spin–orbit coupling. The plasma frequency is Drude's, unscreened. All electrons are taken to have one mean free path λ, which isn't calculated. Correlations that make electrons heavier are left out."], "structure": {"cell": {"a": 11.885, "b": 8.524, "c": 8.476, "beta": 133.36}, "sites": [["Pd", "4e", 0.25, 0.25, 0], ["Pd", "4g", 0, 0.2143, 0], ["Pd", "4i", 0.4702, 0, 0.6887], ["Bi", "4i", 0.2502, 0, 0.2366], ["Bi", "4i", 0.2975, 0, 0.8149], ["Se", "8j", 0.0294, 0.211, 0.3176]], "relaxed_in": "r²SCAN", "starting_structure": "a calculated one from the Materials Project"}, "values": {"plasma_frequency_eV": 3.46, "rms_fermi_velocity_1e5_m_per_s": 6.02, "resistivity_times_mean_free_path_1e-16_ohm_m2": 26.4, "lowest_plasma_frequency_eV": 2.94, "highest_plasma_frequency_eV": 3.89, "resistivity_times_mean_free_path_along_best_axis_1e-16_ohm_m2": 21.6, "resistivity_times_mean_free_path_along_worst_axis_1e-16_ohm_m2": 34.3}, "ground_state": {"method": "r²SCAN", "program": "dft", "energy_above_hull_meV_per_atom": 0, "magnetic_order": "none"}, "notes_on_the_results": {"notes": ["The plasma frequency is 3.89 eV at 7° from a, 3.48 along b and 2.94 at 7° from the normal to the ab plane, with a root mean square of 3.46. On their own k-mesh, these sums have 0.28 states per eV and atom at the Fermi level.", "The resistivity times λ is 21.6 × 10⁻¹⁶ Ω m² at 6° from a, 26.3 along b and 34.3 at 6° from the normal to the ab plane, with a harmonic mean of 26.4."]}, "run_times": {"this_property": ["r²SCAN single point with band energies, 3 runs (14 atoms, 180 k-points): from 21 s (bands at 78 k-points) to 31 s (bands at 320 k-points) on 16 vCPUs (AMD EPYC), summing to 75 s.", "BoltzTraP2, band interpolation and Boltzmann transport, 2 runs (14 atoms, 4 bands): 5 s (78 irreducible k-points) and 6 s (205 irreducible k-points) on 4 vCPUs (AMD EPYC).", "Together these used 21 vCPU-minutes."]}}